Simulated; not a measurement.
{"film": "amorphous In–Ga–Zn oxide (In:Ga:Zn = 3:2:1)", "defect": "an oxygen vacancy", "series": "Oxygen vacancies in amorphous In–Ga–Zn oxide (In:Ga:Zn = 3:2:1), from site to site", "method": "Plane-wave PAW DFT in our DFT code, at the one k-point (¼, ¼, ¼) and at the film's own fixed lattice. r²SCAN found the structures, with the middle of a smooth cutoff at 330 eV in the searches and then at 540 eV. HSE06, DD-PBE0 and HISS are single points at those structures, at 510 eV. DD-PBE0 has 1/ε∞ = 0.267 of exact exchange, by the film's calculated ε∞, and HISS is a double range-separated hybrid. An even number of electrons was relaxed without spin, and then tested for a lower magnetic state in r²SCAN, but in the hybrids only at saddles with a narrow gap. \"HSE06, relaxed\" is no single point, but has each structure converged again in HSE06. At each charge DFT relaxed starting structures about the site, and for a full shell that stayed there a learned potential proposed more. The lowest form at the site was taken, which needn't be the lowest in the cell. Where hops were searched, it then settled, step by step, into any lower minimum that it reaches with its electrons kept, either over less than 0.2 eV or, if that minimum is no hop away, by a way no higher than its lowest hop. Values are for the settled form unless they say otherwise. A vacancy lies at that O site of the perfect film which is left over when all O are matched to those by the least movement, so it can move while trapped electrons stay on some of the same metals. An ionised one often settles at another site, and its main level then includes that move. Annealing, which wasn't done, would let an ionised one find lower sites and the glass close up further about it, and so raise its levels. A formation energy has the Fermi level at the conduction edge, counts O from ½O₂ and H from ½H₂ at rest, and has Kumagai and Oba's correction for a charge's images. A level (q/q′) is the Fermi level at which those charges tie. Levels are counted from the same method's conduction edge in the perfect cell, with its atoms at rest, so a negative one is in the gap and a positive one in the band. That edge is at Γ, from a 2×2×2 mesh. Electrons that spread over more than a quarter of the atoms are the band's, and give no value. Atoms' shares and charges, lengths and harmonic wavenumbers are r²SCAN's. A free energy adds the ideal gas and three modes for each atom that comes or goes, and no other change in the film's vibrations or edges. To see whether the glass itself had relaxed, each full shell's form was undone, with any missing O put back in the best of up to 25 holes. A form one hop away wasn't, and may include such a gain. It's the end of one of the lowest few hops, and others may end lower. In, Ga and Zn count as bonded to O within 2.65, 2.35 and 2.5 Å, and to H within 2.45, 2.2 and 2.25. A bond to O is broken or made if it passes that by 0.15 Å on both sides. Coordinates are in Å from the O, the vacant site, the H or the middle of two H.", "film's_making": "The film is modelled by 8 cubic, periodic and stoichiometric cells of 174 atoms, with no surface and no hydrogen of their own. A learned potential cooled each from a melt, at 10 K/ps from 1,900 to 700 K, at no pressure. r²SCAN relaxed the cells to zero pressure, though a cube keeps a shear stress of about 1 GPa, and aged them: it put a vacancy (neutral, and +2) or a proton at each O, or a hydride beside each metal atom, relaxed, undid that and relaxed again, and kept any form that was over 0.04 eV lower with no O–O or metal–metal bond. A wider search can still find lower ones. A sputtered or ALD film isn't made so, and its structure may differ.", "known_errors": "At 34 sites r²SCAN's search was repeated with twice the effort and another seed. Of their 60 forms, 49 kept their energy within 0.05 eV. Seven came out lower, by up to 0.4 eV (about 30% of r²SCAN's gap), and four higher, by up to 0.75. Forms in five compositions were relaxed again in cells eight times as large, in r²SCAN at the lower cutoff and with no new search. Some bare vacancies then gave their electrons to the band, and fell by 0.4 to 1.5 eV (30% of r²SCAN's gap or more), so the small cell can hold forms that a film wouldn't. They were all three neutral ones whose filled level lay within 0.3 eV of the conduction edge, three of 13 from there to 0.7, and seven of nine at +1 within 0.6, but none of 13 deeper forms. With electrons kept at the defect, 39 levels moved by 0.05 eV (root mean square; 4% of that gap), and 81 formation energies by 0.06, but 20 others, in which more than five atoms move over 0.5 Å, by 0.18 (15%). At the same structures, 16 r²SCAN levels differed in VASP by 0.04 eV, and 40 formation energies by 0.07 (root mean squares; 3 and 5% of the gap). From each method's conduction edge, 29 levels lay on average 0.57 eV higher in r²SCAN than in the RPA with G₀W₀'s edge, and 0.40 higher in HSE06 (19 and 14% of G₀W₀'s gap). DD-PBE0's and HISS's differed from the RPA's by 2 and 5% of it (root mean squares), though their gaps are 17% wider. Where the ionised vacancy barely stays at its site, how far it settles depends on the search. ", "lab_check": "We found no measured thermodynamic level or formation energy of this defect in an amorphous film, so those and their trends with composition are unchecked. In crystalline ZnO, each method makes the vacancy deep, with no stable +1 charge, as is observed. Its filled level's depth there was 32% (1.0 eV) less than its absorption peak's energy in HSE06, which misses our bar of 0.8 eV, and 9 to 11% less in DD-PBE0 and HISS. With no bar set, 53 neutral vacancies' filled levels in amorphous InGaZnO₄ were compared with the mean optical depths of states in two sorts of transistor, which were put down to vacancies only by comparison with DFT. On average HSE06's were 17 and 31% too shallow, DD-PBE0's 36 and 13% too deep, and HISS's within 15%. HSE06's gap of amorphous InGaZnO₄ is 21% under measured ones, and DD-PBE0's and HISS's are 8 to 9% over.", "cell": {"atoms": "In36 Ga24 Zn12 O102", "side_Å": 13.07, "film's_density_g/cm³": 6.15}, "site": "cell 1, site 154 (In3Ga), an O that was chosen at random, apart from its cell's others", "that_O_in_the_perfect_film": {"its_metals_(and_how_many_O_each_has)": "Ga at 1.87 Å (4 O), In at 2.09 Å (5 O), In at 2.20 Å (6 O), In at 2.40 Å (5 O)", "Bader_charge_e": -1.32, "electron's_potential_energy_over_the_mean_at_O_eV": -0.37, "atoms_within_3.5_Å_xyz": "O 0.00 0.00 0.00; Ga -0.92 1.59 -0.35; In 1.99 -0.25 0.57; In -0.82 -1.83 0.91; In -0.45 -0.79 -2.22; O -1.59 0.89 -1.92; O 1.29 -2.31 0.88; O -1.03 -2.42 -1.14; O -2.54 -0.68 1.32; O 2.67 1.13 -0.93; O 0.13 3.07 -0.35; O -2.04 2.35 0.96; O 1.57 -1.06 -2.65; O 2.11 0.27 2.50"}, "cell's_gap_eV": {"r²SCAN": 1.32, "HSE06": 2.41, "DD-PBE0": 3.26, "HISS": 3.31, "HSE06, relaxed": 2.5}, "calculated_static_permittivity_in_the_correction": 14.0, "charges": [{"charge": "+2", "starting_structures": "27, of which 6 went to another place or bonding", "has_settled_at_another_O_site": {"its_metals_(and_how_many_O_each_has)": "Ga at 1.88 Å (4 O), Ga at 1.93 Å (4 O), In at 2.13 Å (6 O), Zn at 2.42 Å (5 O)", "Bader_charge_e": -1.31, "electron's_potential_energy_over_the_mean_at_O_eV": -0.2}, "from_the_chosen_site_Å": 5.51, "film's_change": {"furthest_move": "O by 3.29 Å", "move_over_0.5_Å": "2 O and 2 Ga", "bonds_broken": "1 In–O, 3 Ga–O and 1 Zn–O", "bonds_made": "4 In–O and 4 Ga–O"}, "atoms_within_3.5_Å_xyz": "In -0.16 1.69 -1.50; O -0.87 -1.57 -1.48; O 1.48 0.71 1.80; Zn -2.13 -1.19 -0.16; O -0.64 2.34 0.64; O -2.42 0.38 0.92; O 0.94 -2.31 0.89; Ga 0.68 -2.40 -0.89; Ga -0.39 1.25 2.33; O 1.88 1.74 -1.03; Ga 2.61 1.62 0.64; Ga -2.49 2.08 0.24; In 2.38 -1.23 1.88; O 1.76 -1.74 -2.22; O 3.29 -0.60 0.01; O -1.85 -2.40 1.45; O 0.01 0.91 -3.31; O -2.34 1.99 -1.60", "formation_energy_eV": {"r²SCAN": 2.49, "HSE06": 2.67, "DD-PBE0": 3.45, "HISS": 3.76, "HSE06, relaxed": 2.76}, "of_which_the_images'_correction_in_r²SCAN_eV": 0.34, "formation_energy_at_the_chosen_site,_before_it_settles_eV": {"r²SCAN": 3.42, "HSE06": 3.71, "DD-PBE0": 4.5, "HISS": 4.93, "HSE06, relaxed": 3.8}}, {"charge": "+1", "starting_structures": "4, of which 1 gave electrons to the conduction band", "trapped_electrons": {"of_the_highest_filled_level": "In with 4 O has 23% (and gains 0.41 e), In with 5 O has 8% (and gains 0.16 e), In with 4 O has 4% (and gains 0.08 e)", "closest_of_those_metals": "In–In at 3.17 Å, against 3.24 in the perfect film"}, "film's_change": {"furthest_move": "Ga by 0.91 Å", "move_over_0.5_Å": "1 Ga and 2 O", "bonds_broken": "1 Zn–O", "bonds_made": "1 Ga–O"}, "trapped_electrons'_Kohn–Sham_level_eV": {"r²SCAN": -0.35, "HSE06": -0.76, "DD-PBE0": -1.52, "HISS": -1.2, "HSE06, relaxed": -0.87}, "formation_energy_eV": {"r²SCAN": 4.0, "HSE06": 4.07, "DD-PBE0": 4.5, "HISS": 4.93, "HSE06, relaxed": 4.12}, "of_which_the_images'_correction_in_r²SCAN_eV": 0.09}, {"charge": "0", "starting_structures": "35", "trapped_electrons": {"of_the_highest_filled_level": "Ga with 3 O has 18% (and gains 0.63 e), In with 4 O has 15% (and gains 0.53 e)", "closest_of_those_metals": "Ga–In at 2.69 Å, against 3.57 in the perfect film"}, "film's_change": {"furthest_move": "In by 0.85 Å", "move_over_0.5_Å": "2 In, 3 O and 1 Ga", "bonds_broken": "1 Ga–O", "bonds_made": "1 In–O"}, "atoms_within_3.5_Å_xyz": "Ga -0.48 1.31 -0.07; In 1.69 -0.16 0.51; O -1.11 0.62 -1.72; In -0.89 -1.91 0.86; O 1.17 -2.32 0.81; O -2.51 -0.67 1.22; In -0.48 -1.17 -2.60; O -1.12 -2.48 -1.16; O -1.81 2.17 1.02; O 0.16 3.02 -0.40; O 2.65 1.17 -0.98; O 2.10 0.19 2.46; O 1.57 -1.12 -2.66", "trapped_electrons'_Kohn–Sham_level_eV": {"r²SCAN": -0.93, "HSE06": -1.57, "DD-PBE0": -2.36, "HISS": -2.17}, "formation_energy_eV": {"r²SCAN": 3.73, "HSE06": 3.46, "DD-PBE0": 3.5, "HISS": 3.81}, "a_lower_form_one_hop_away": {"hop": "the vacancy moves", "barrier_in_r²SCAN_eV": 1.69, "formation_energy_eV": {"r²SCAN": 3.44, "HSE06": 3.21, "DD-PBE0": 3.24, "HISS": 3.6, "HSE06, relaxed": 3.22}}}], "level_(+2/0)_from_the_conduction_edge_eV": {"r²SCAN": 0.62, "HSE06": 0.4, "DD-PBE0": 0.02, "HISS": 0.03}, "that_level_with_the_lower_forms_one_hop_away_eV": {"r²SCAN": 0.48, "HSE06": 0.27, "DD-PBE0": -0.1, "HISS": -0.08, "HSE06, relaxed": 0.23}, "stable_charge_at_the_conduction_edge,_before_any_hop": {"r²SCAN": "+2", "HSE06": "+2", "DD-PBE0": "+2", "HISS": "+2"}, "those_methods_agree_on_it": true, "levels_with_every_charge_at_the_chosen_site_eV": {"(+2/0)": {"r²SCAN": 0.16, "HSE06": -0.12, "DD-PBE0": -0.5, "HISS": -0.56}, "(+2/+1)": {"r²SCAN": 0.58, "HSE06": 0.36, "DD-PBE0": 0.0, "HISS": -0.01, "HSE06, relaxed": 0.32}, "(+1/0)": {"r²SCAN": -0.27, "HSE06": -0.61, "DD-PBE0": -1.0, "HISS": -1.11}}, "correlation_energy_U_there,_the_second_electron's_level_less_the_first's_eV": {"r²SCAN": -0.85, "HSE06": -0.97, "DD-PBE0": -1.0, "HISS": -1.1}, "notes": ["At charge +1, in r²SCAN, the highest filled level lies over the conduction edge or within 0.6 eV of it, so in a larger cell the band may take its electrons.", "At charge 0, relaxing in HSE06 led to another structure, with a move of 0.6 Å, so that has no value.", "In DD-PBE0 and HISS, the other charge is the stable one after that hop."], "note_on_the_runs": "A run of rough relaxations has up to four, with the time of all and the steps of the longest.", "run_times": ["rough r²SCAN relaxations of a search, in our DFT code, 39 runs (173 to 174 atoms): 58 to 849 s each on 8 vCPUs (AMD EPYC, Intel Xeon).", "relaxations with a learned potential, and not DFT, 2 runs (173 atoms): 4 to 8 s each on one shared H100.", "r²SCAN relaxation and single point, in our DFT code, 4 runs (173 atoms): 222 to 504 s each on 8 vCPUs (AMD EPYC, Intel Xeon).", "single points in HSE06, DD-PBE0, HISS, with the search for lower states, in our DFT code (173 atoms): 51 s on one H100.", "HSE06 relaxation and single point, in our DFT code (173 atoms): 26 s on one H100.", "rough r²SCAN relaxations of a search, in our DFT code, 3 runs (173 to 174 atoms): 211 to 329 s each on 4 vCPUs (AMD EPYC, Intel Xeon).", "single points in HSE06, DD-PBE0, HISS, with the search for lower states, in our DFT code, 3 runs (173 to 174 atoms): 37 to 38 s each on one H200.", "HSE06 relaxation and single point, in our DFT code, 3 runs (173 to 174 atoms): 20 to 28 s each on one H200.", "single points in HSE06, DD-PBE0, HISS, with the search for lower states, in our DFT code (173 atoms): 4,903 s on 16 vCPUs (AMD EPYC).", "HSE06 relaxation and single point, in our DFT code (173 atoms): 5,840 s on 16 vCPUs (Intel Xeon).", "the molecule O₂ in each method, in our DFT code (2 atoms): 291 s on 8 vCPUs (AMD EPYC).", "r²SCAN force constants by finite differences, in our DFT code (174 atoms): 219 s on 8 vCPUs (AMD EPYC).", "rough r²SCAN relaxations of a search, in our DFT code (174 atoms): 8 s on one H200.", "r²SCAN relaxation and single point, in our DFT code (174 atoms): 12 s on one H200.", "single points in r²SCAN, HSE06, DD-PBE0, HISS, with the search for lower states, in our DFT code (174 atoms): 121 s on one H200.", "single points in HSE06, with the search for lower states, in our DFT code (174 atoms): 51 s on one H200."]}